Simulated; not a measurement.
{"formula": "BaYb2CuO5", "space_group": "Pnma", "property": "relaxed structure and ground state", "method": {"name": "r²SCAN+rVV10", "program": "dft", "in_general": "The crystal is relaxed with density functional theory in a plane-wave PAW code, using r²SCAN+rVV10, with spin. That is r²SCAN, a meta-GGA functional, with the nonlocal rVV10 term for dispersion forces. DFT starts from a learned potential's guess (PET-MAD or PET-OMat) where that lies near the starting structure, and from the starting structure too where the guess goes far. A few collinear magnetic orders are tried wherever a moment survives, and the relaxation keeps the starting symmetry unless such an order lowers it. All this is at 0 K, for perfectly ordered crystals, without zero-point energy, spin–orbit coupling or a Hubbard U.", "caveats": ["r²SCAN binds trivalent Yb too weakly, by about 0.6 eV for each Yb atom beyond its usual error, and divalent YbCl₂ by 0.4, in our tests against measurement. It also puts Yb's filled 4f levels too high, which narrows the gap of a compound of divalent Yb or closes it.", "r²SCAN binds monovalent Cu in oxides too weakly against divalent Cu and the metal, by about 0.1 eV for each Cu atom in our test against measurement. So it makes Cu₂O unstable against CuO and Cu, though the real one is stable."]}, "notes": ["r²SCAN binds trivalent Yb too weakly, by about 0.6 eV for each Yb atom beyond its usual error, and divalent YbCl₂ by 0.4, in our tests against measurement. It also puts Yb's filled 4f levels too high, which narrows the gap of a compound of divalent Yb or closes it. r²SCAN binds monovalent Cu in oxides too weakly against divalent Cu and the metal, by about 0.1 eV for each Cu atom in our test against measurement. So it makes Cu₂O unstable against CuO and Cu, though the real one is stable."], "values": {"volume_Å3_per_atom": 13.07, "density_g_per_cm3": 8.85, "formation_energy_eV_per_atom": -2.843, "cohesive_energy_eV_per_atom": 5.63, "band_gap_eV": 0.32, "least_direct_gap_eV": 0.32, "magnetic_order": "antiferromagnetic", "net_spin_moment_μB_per_formula_unit": 0.0, "largest_atomic_spin_moment_μB": 0.93}, "structure": {"cell": {"a": 11.984, "b": 5.578, "c": 7.038}, "sites": [["Ba", "4c", 0.0958, 0.25, 0.0699], ["Yb", "4c", 0.2125, 0.25, 0.6163], ["Yb", "4c", 0.426, 0.25, 0.8967], ["Cu", "4c", 0.3392, 0.25, 0.2831], ["O", "4c", 0.3989, 0.25, 0.5831], ["O", "8d", 0.0675, 0.5054, 0.6644], ["O", "8d", 0.228, 0.0032, 0.3583]], "relaxed_in": "r²SCAN+rVV10", "starting_structure": "a measured one from the Crystallography Open Database", "before_relaxation": {"space_group": "Pnma", "cell": {"a": 12.065, "b": 5.615, "c": 7.057}, "sites": [["Ba", "4c", 0.0952, 0.25, 0.0708], ["Yb", "4c", 0.2116, 0.25, 0.6176], ["Yb", "4c", 0.4262, 0.25, 0.8972], ["Cu", "4c", 0.3406, 0.25, 0.2874], ["O", "4c", 0.3989, 0.25, 0.5847], ["O", "8d", 0.0671, 0.5065, 0.6649], ["O", "8d", 0.2279, 0.0025, 0.3594]]}}, "measured": ["Measured at an unlisted temperature: a = 12.065 Å, b = 5.615 Å and c = 7.057 Å (Salinas-Sanchez et al., Journal of Solid State Chemistry, 1992; COD 1006056). The relaxed volume is 1.6% smaller. In the measured cell, the relaxed fractional coordinates put every atom within 0.04 Å of its measured place."], "notes_on_the_results": {"notes": ["Relaxed BaYb₂CuO₅: space group Pnma, 36 atoms in the primitive cell, 13.07 Å³ per atom, 8.85 g/cm³", "Neighbours: Ba has 11 O at 2.59 to 3.21 Å. Yb1 has 7 O at 2.25 to 2.32 Å. Yb2 has 7 O at 2.23 to 2.34 Å and 1 Cu at 2.91 Å. Cu has 5 O (2 at 1.95, 2 at 1.99 and 1 at 2.23 Å) and 2 Yb at 2.79 and 2.91 Å [CuO₅ square pyramid]. O1 has 1 Cu at 2.23 Å, 2 Yb at 2.23 and 2.25 Å and 3 Ba (1 at 2.59 and 2 at 2.79 Å). O2 and O3 have 1 Cu at 1.95 to 1.99 Å, 3 Yb at 2.26 to 2.34 Å and 2 Ba at 2.92 to 3.21 Å. The shortest Yb–Yb distance is 3.23 Å, Ba–Cu 3.24 Å, Ba–Yb 3.49 Å and Ba–Ba 3.74 Å.", "Formation energy: −2.843 eV per atom, from bcc Ba (space group Im-3m), fcc Yb (space group Fm-3m), fcc Cu (space group Fm-3m) and O₂ molecules.", "Magnetism: undecided, since the lowest states are too close to rank with confidence. One has a net moment of 1.0 μB per formula unit, and the results here are for another, which is antiferromagnetic, with no net moment. Cu spins are opposed in all of the Cu–Cu pairs at 4.97 Å and in none at 5.58 Å. Yb spins are opposed in all of the Yb1–Yb2 pairs at 3.23 Å and in all at 3.43 Å. The moments within atomic spheres, whose radii are about 0.4 of each atom's shortest bond and so grow with it, are Yb1 ±0.93, Yb2 ±0.87, Cu ±0.60, O2 ±0.09, O3 ±0.08 μB.", "This is the lowest state found from 51 collinear starts. On the structure relaxed from parallel spins, rougher runs with fewer k-points give the states these energies in meV per Yb or Cu atom, by the share of pairs that are opposed: this order (all of Cu–Cu at 4.98 Å, none at 5.59 Å, all at 5.63 Å, all of Yb1–Yb2 at 3.24 Å and all of Cu–Yb1 at 2.79 Å), −33; none of Cu–Cu at 4.98 Å, none at 5.59 Å, none at 5.63 Å, all of Yb1–Yb2 at 3.24 Å and none of Cu–Yb1 at 2.79 Å with another filling of the orbitals, −32; all of Cu–Cu at 4.98 Å, none at 5.59 Å, all at 5.63 Å, half of Yb1–Yb2 at 3.24 Å and half of Cu–Yb1 at 2.79 Å, −32; Cu opposed to Yb (none of Cu–Cu at 4.98 Å, none at 5.59 Å, none at 5.63 Å, none of Yb1–Yb2 at 3.24 Å and all of Cu–Yb1 at 2.79 Å), −31; none of Cu–Cu at 4.98 Å, none at 5.59 Å, none at 5.63 Å, all of Yb1–Yb2 at 3.24 Å and none of Cu–Yb1 at 2.79 Å, 0. With each relaxed and with the full k-points, this state lies 0.6 meV per Yb or Cu atom below the state that parallel spins led to. Some spins of a parallel start turned over by themselves, so there is no relaxed parallel state to compare with. The list leaves out further states, from −32 up.", "Band gap (r²SCAN+rVV10): 0.32 eV, direct, at the zone-boundary point k = (0, 0.5, 0). Here k is in the reciprocal axes of the conventional cell.", "Spin–orbit coupling: nothing is counted, since its runs didn't find the ground state's magnetic state again. In r²SCAN+rVV10 their gaps are 0.33 eV with it and 0.12 eV without it, on their own k-mesh.", "Spin moments in μB with the coupling (and without it, on the same k-mesh), started from the ground state's own along c: Yb 0.82 (0.91), Cu 0.60 (0.62), net 0.00 (1.00) per formula unit. Orbital moments aren't counted."]}, "run_times": {"this_calculation": ["The learned potential PET-MAD, first guess at the structure, which DFT may not use (36 atoms): 11 s on 4 vCPUs (Intel Xeon).", "r²SCAN+rVV10 single point, with its SCF unconverged (36 atoms, 16 k-points, spin-polarised): 6.8 min on 16 vCPUs (Intel Xeon).", "r²SCAN+rVV10 single point, 58 runs: from 34 s (36 atoms, 36 k-points, light settings) to 36 min (36 atoms, 36 k-points, spin-polarised, light settings) on 16 vCPUs, summing to 9.4 h.", "r²SCAN+rVV10 single point, 3 runs (36 atoms, spin-polarised): from 8.3 min (80 k-points) to 20 min (180 k-points) on 32 vCPUs (AMD EPYC), summing to 47 min.", "r²SCAN+rVV10 relaxation, with its SCF unconverged (36 atoms, 105 k-points, spin-polarised): 5.2 min on 16 vCPUs (AMD EPYC).", "r²SCAN+rVV10 relaxation, 4 runs (36 atoms, spin-polarised): from 18 min (48 k-points, 7 steps) to 1.7 h (180 k-points, 8 steps) on 32 vCPUs, summing to 4.1 h.", "r²SCAN+rVV10 relaxation, 3 runs (36 atoms, spin-polarised): from 11 min (48 k-points, 7 steps) to 22 min (48 k-points, 6 steps) on 16 vCPUs (Intel Xeon), summing to 50 min.", "r²SCAN+rVV10 single point with band energies, 3 runs (36 atoms, 80 k-points, spin-polarised): from 15 min (bands at 13 k-points) to 21 min (bands at 87 k-points) on 16 vCPUs (Intel Xeon), summing to 51 min.", "r²SCAN+rVV10+SOC single point with band energies, with its SCF unconverged (36 atoms, 36 k-points, bands at 12 k-points): 31 min on 16 vCPUs (AMD EPYC).", "r²SCAN+rVV10+SOC single point with band energies (36 atoms, 36 k-points, bands at 12 k-points): 31 min on 16 vCPUs (AMD EPYC).", "Together these used 353 vCPU-hours."]}}